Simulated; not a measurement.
{"formula": "Ag5(BF4)F4", "space_group": "I-4", "property": "large polarons", "method": {"name": "r²SCAN, by Fröhlich's model and Feynman's solution of it, from the band masses, the Born charges and the vibrations at Γ", "program": "dft", "known_error": "In our tests on six simple semiconductors and halides, the electrons' coupling lay within 20% of the value that follows from measurements in five (listed by Devreese, arXiv:cond-mat/0004497) and was half of it in CuCl (whose measured phonon we took from memory), and holes, edges of d or f bands and compounds of Pb, Bi or Po weren't tested."}, "notes": ["Masses are in electron masses, at the polar phonons' energy from each band edge, and α is the Fröhlich coupling. The model leaves out short-range forces, which can trap a carrier whatever its α.", "Here k is in the reciprocal vectors of the cell that is given.", "The remaining notes are on the crystal's structure and ground state.", "r²SCAN puts Cu's and Ag's filled d levels too high, so such a compound's gap is typically 1 to 2 eV too narrow, and can close."], "caution": "Some of these results are doubtful; see the notes after them.", "values": {"electron_frohlich_coupling": null, "electron_polaron_binding_meV": null, "electron_polaron_mass_m_e": null, "hole_frohlich_coupling": null, "hole_polaron_binding_meV": null, "hole_polaron_mass_m_e": null, "mean_longitudinal_polar_phonon_meV": null}, "structure": {"cell": {"a": 6.913, "c": 8.587}, "sites": [["Ag", "2a", 0, 0, 0], ["Ag", "8g", 0.1287, 0.2877, 0.608], ["B", "2c", 0, 0.5, 0.25], ["F", "8g", 0.0031, 0.6673, 0.3414], ["F", "8g", 0.1268, 0.2832, 0.8854]], "relaxed_in": "r²SCAN", "starting_structure": "a calculated one from the Alexandria database"}, "ground_state": {"method": "r²SCAN", "program": "dft", "energy_above_hull_meV_per_atom": 88, "magnetic_order": "none"}, "notes_on_the_results": {"notes": ["A polar vibration is so soft that the coupling depends on small errors in the forces. The lowest polar one lies at 21 cm⁻¹, and its kinetic energy is 94% Ag. Adding (2.5 meV)² to the square of each vibration's energy changes the coupling by more than our limit of 8%.", "ε∞ is 3.05 and ε₀ is 9.70, and 1/ε∞ − 1/ε₀, as a mean over directions, is 0.224. The longitudinal polar modes that screen most lie between 4 and 35 meV. One mean stands for them only roughly. Of all this, only ε∞ counts as a value.", "Electrons, at Γ: the conductivity mass is 0.51, and α uses ⟨√m⟩² = 0.52. Summed over the polar modes, α is 4.11, and with a mean phonon of 25 meV the length √(ħ/2mω) is 17.1 Å. The polaron is bound by 110 meV, and its mass is 1.4. None of these numbers for the electrons counts as a value, since they rest on that soft vibration.", "Holes, at the zone-boundary point k = (0.5, 0.5, 0): the conductivity mass is 5.3, and α uses ⟨√m⟩² = 5.7. Summed over the polar modes, α is 13.68, and with a mean phonon of 25 meV the length √(ħ/2mω) is 5.1 Å. The polaron is bound by 574 meV, and its mass is 4300. With the band's anisotropy, the coupling is taken to add to the polaron's mass as α = 15.09 would in a round band. By direction and band, the masses run from about 3.2 to 11 or more, so one mass stands for them only roughly. The polaron's binding and mass are unsure, since so strongly coupled a carrier may well trap itself and hop, which a large polaron's model doesn't describe. None of these numbers for the holes counts as a value, since they rest on that soft vibration.", "In this method a strain lowers the structure's energy, so it is mechanically unstable, and these values are for it undistorted.", "With so narrow a calculated gap, ε∞ and a light band's mass can be far off, and the polarons' values with them."]}, "run_times": {"this_property": ["r²SCAN DFPT Γ-point phonons, permittivity and Born charges with their ground state (14 atoms, 5×5×5 k-mesh, further k-points of its own for the field's response): 81 s on 16 vCPUs (AMD EPYC).", "r²SCAN single point with band energies (14 atoms, 4×4×4 k-mesh, bands at 49 k-points): 45 s on 4 vCPUs (Intel Xeon).", "r²SCAN single point with band energies (14 atoms, 4×4×4 k-mesh, bands at 91 k-points): 11 s on 16 vCPUs (Intel Xeon).", "Together these used 28 vCPU-minutes."]}}